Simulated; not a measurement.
{"formula": "Cu2Al2Se3S", "space_group": "C2", "property": "phonon spectrum", "method": {"name": "harmonic phonons by finite displacements in r²SCAN", "program": "The DFT code for the forces and phonopy 4.13 for the interpolation, with our own scripts for the force constants and sums", "known_error": "In our tests of r²SCAN on insulators without moments, the highest optical frequency at Γ, without any longitudinal shift, was typically 1.3% from the measured one (91 crystals) and the entropy at 298 K 1.2% (62), with nine in ten within about 6 and 4%, but one soft polar mode was 30% too low."}, "notes": ["The force constants are from frozen waves at 6 distinct wavevectors, on a superlattice that is at least 11 Å across.", "The LO–TO splitting is from Born charges and ε∞ found by perturbation theory with r²SCAN.", "The optical frequencies at Γ are without the shift of the longitudinal modes.", "The sums over the modes are given whether or not the crystal survives to each temperature, and leave out anharmonicity and thermal expansion.", "An instability between the calculated wavevectors could be missed, as could a weak one to a uniform strain.", "The Debye temperature is that of a Debye spectrum with the same mean frequency, and can lie far from the usual one, which rests on the sound waves.", "The dispersion's lines are in the reciprocal axes of the conventional cell, and run from Γ up to the wave that doubles the primitive cell. A point with * is interpolated, which is least sure for the lowest branches, and can make a real mode imaginary. At ζ = 0 the longitudinal modes have their shift for that direction.", "Wavevectors q are in the reciprocal axes of the conventional cell.", "The remaining notes are on the crystal's structure and ground state.", "r²SCAN puts Cu's and Ag's filled d levels too high, so such a compound's gap is typically 0.6 to 1.1 eV too narrow, and can close."], "structure": {"cell": {"a": 12.183, "b": 5.52, "c": 5.516, "beta": 116.53}, "sites": [["Cu", "4c", 0.1179, 0, 0.8519], ["Al", "4c", 0.1227, 0.4793, 0.3787], ["Se", "2a", 0, 0.7332, 0], ["Se", "4c", 0.2502, 0.7341, 0.7502], ["S", "2b", 0, 0.2471, 0.5]], "relaxed_in": "r²SCAN", "starting_structure": "a calculated one from the Open Quantum Materials Database"}, "values": {"has_imaginary_modes": false, "highest_frequency_cm-1": 447, "optical_frequencies_at_gamma_cm-1": [66, 71, 97, 97, 116, 124, 162, 167, 182, 186, 186, 188, 245, 248, 278, 338, 346, 364, 366, 409, 411], "highest_longitudinal_frequency_at_gamma_cm-1": 447, "frequencies_at_zone_boundary_cm-1": {"q = (1/2, 1/2, 1/2)": [56, 58, 64, 67, 72, 78, 104, 111, 147, 153, 163, 178, 181, 184, 188, 238, 257, 279, 341, 357, 366, 378, 416, 420], "q = (1, 0, 0)": [56, 61, 71, 75, 83, 85, 96, 105, 140, 154, 158, 171, 179, 183, 192, 226, 260, 278, 339, 351, 374, 387, 419, 431], "q = (0, 0, 1/2)": [59, 65, 72, 83, 86, 93, 114, 117, 132, 143, 163, 170, 175, 192, 193, 240, 247, 276, 344, 354, 355, 389, 407, 424], "q = (1/2, 1/2, 0)": [59, 65, 73, 80, 83, 98, 107, 120, 134, 150, 162, 173, 177, 187, 191, 232, 252, 277, 337, 358, 363, 374, 413, 428], "q = (1, 0, 1/2)": [61, 64, 69, 83, 87, 97, 108, 111, 145, 149, 171, 172, 176, 184, 193, 216, 258, 278, 337, 344, 361, 387, 414, 430]}, "dispersion_cm-1": {"(ζ, 0, 0)": {"ζ = 0": [0, 0, 0, 66, 71, 97, 98, 116, 124, 162, 167, 183, 186, 188, 190, 246, 247, 280, 346, 356, 366, 367, 409, 432], "ζ = 1/4*": [21, 22, 37, 67, 71, 94, 98, 114, 122, 161, 167, 182, 185, 187, 190, 239, 253, 279, 344, 355, 368, 370, 410, 432], "ζ = 1/2*": [41, 42, 65, 68, 73, 91, 99, 108, 119, 159, 167, 181, 183, 184, 191, 232, 257, 278, 341, 353, 371, 378, 414, 432], "ζ = 3/4*": [53, 56, 69, 72, 80, 87, 100, 106, 125, 158, 164, 174, 180, 183, 191, 228, 260, 278, 339, 352, 374, 385, 417, 431], "ζ = 1": [56, 61, 71, 75, 83, 85, 96, 105, 140, 154, 158, 171, 179, 183, 192, 226, 260, 278, 339, 351, 374, 387, 419, 431]}, "(0, ζ, 0)": {"ζ = 0": [0, 0, 0, 66, 71, 97, 97, 116, 124, 162, 168, 182, 186, 187, 189, 245, 248, 278, 338, 352, 364, 379, 411, 428], "ζ = 1/4*": [42, 44, 62, 74, 75, 96, 96, 114, 121, 158, 166, 180, 183, 189, 189, 240, 248, 278, 336, 355, 366, 375, 412, 427], "ζ = 1/2*": [60, 68, 68, 78, 90, 99, 103, 118, 127, 155, 162, 174, 176, 189, 190, 232, 251, 277, 337, 358, 363, 374, 415, 426], "ζ = 3/4*": [58, 68, 71, 82, 82, 88, 100, 111, 144, 154, 158, 171, 178, 185, 189, 228, 257, 277, 342, 354, 366, 383, 422, 423], "ζ = 1": [56, 61, 71, 75, 83, 85, 96, 105, 140, 154, 158, 171, 179, 183, 192, 226, 260, 278, 339, 351, 374, 387, 419, 431]}, "(0, 0, ζ)": {"ζ = 0": [0, 0, 0, 66, 71, 97, 97, 116, 124, 163, 167, 182, 186, 186, 188, 245, 247, 280, 346, 348, 366, 384, 409, 419], "ζ = 1/8*": [19, 27, 40, 67, 72, 95, 97, 116, 124, 162, 166, 181, 182, 189, 190, 244, 247, 280, 346, 348, 365, 385, 409, 421], "ζ = 1/4*": [38, 49, 70, 73, 75, 93, 97, 115, 122, 159, 163, 177, 179, 190, 193, 243, 247, 278, 345, 349, 363, 386, 408, 423], "ζ = 3/8*": [52, 63, 70, 78, 88, 92, 111, 116, 120, 152, 162, 173, 176, 191, 194, 241, 247, 276, 344, 351, 359, 388, 407, 424], "ζ = 1/2": [59, 65, 72, 83, 86, 93, 114, 117, 132, 143, 163, 170, 175, 192, 193, 240, 247, 276, 344, 354, 355, 389, 407, 424]}}, "density_of_states": {"bin_width_cm-1": 25, "percent_of_modes": [0, 1, 14, 10, 8, 3, 11, 14, 0, 4, 4, 4, 0, 5, 8, 3, 6, 2]}, "mean_frequency_cm-1": 203, "mean_frequency_by_element_cm-1": {"Cu": 115, "Al": 314, "Se": 163, "S": 277}, "debye_temperature_of_the_mean_frequency_K": 389, "widest_gap_cm-1": 55, "branch_groups": [{"branches": 15, "range_cm-1": [0, 194], "kinetic_energy_percent": {"Se": 49, "Cu": 38}}, {"branches": 2, "range_cm-1": [216, 260], "kinetic_energy_percent": {"S": 39, "Se": 38, "Al": 18}}, {"branches": 1, "range_cm-1": [276, 281], "kinetic_energy_percent": {"S": 83, "Cu": 12}}, {"branches": 4, "range_cm-1": [336, 392], "kinetic_energy_percent": {"Al": 80, "Se": 19}}, {"branches": 2, "range_cm-1": [407, 447], "kinetic_energy_percent": {"Al": 59, "S": 39}}], "zero_point_energy_meV_per_atom": 37.7, "vibrational_free_energy_meV_per_atom": {"50 K": 37, "100 K": 33, "200 K": 15, "298 K": -12, "600 K": -140, "1000 K": -367}, "vibrational_entropy_J_per_K_mol_atoms": {"50 K": 3.7, "100 K": 10.9, "200 K": 22.9, "298 K": 31.5, "600 K": 48.1, "1000 K": 60.6}, "isochoric_heat_capacity_J_per_K_mol_atoms": {"50 K": 7.0, "100 K": 13.9, "200 K": 20.4, "298 K": 22.6, "600 K": 24.3, "1000 K": 24.7}, "isochoric_specific_heat_at_298_K_J_per_g_K": 0.401, "mean_on_site_force_constant_N_per_m": {"Cu": 61, "Al": 176, "Se": 154, "S": 166}, "rms_displacement_along_one_axis_at_298_K_Å": {"Cu": 0.128, "Al": 0.095, "Se": 0.094, "S": 0.094}, "rms_displacement_along_one_axis_at_0_K_Å": {"Cu": 0.054, "Al": 0.052, "Se": 0.042, "S": 0.05}, "rms_displacement_by_axis_at_298_K_Å": {"Cu": {"a": 0.129, "b": 0.127, "c": 0.13}, "Al": {"a": 0.094, "b": 0.098, "c": 0.096}, "Se": {"a": 0.096, "b": 0.095, "c": 0.093}, "S": {"a": 0.09, "b": 0.094, "c": 0.095}}}, "ground_state": {"method": "r²SCAN", "program": "dft", "energy_above_hull_meV_per_atom": 4, "magnetic_order": "none"}, "notes_on_the_results": {"notes": ["The zone's boundary is listed only where a wave doubles the cell. The softest mode there has 57% of its kinetic energy on Cu and 41% on Se. Cu moves furthest."]}, "run_times": {"this_property": ["r²SCAN single point, 27 runs (8 atoms, 128 k-points): 21 to 31 s each on 4 vCPUs (AMD EPYC), summing to 12 min.", "r²SCAN single point, 87 runs (16 atoms, 64 k-points): 11 to 31 s each on 16 vCPUs, summing to 27 min.", "r²SCAN DFPT permittivity and Born charges with their ground state (8 atoms, 96 k-points, further k-points of its own for the field's response): 49 s on 16 vCPUs (AMD EPYC).", "phonopy, phonon spectrum and thermal properties from given force constants (8 atoms): 3 s on 4 vCPUs (AMD EPYC).", "phonopy, phonon density of states from given force constants (8 atoms): 2 s on 4 vCPUs (AMD EPYC).", "phonopy, phonon dispersion from given force constants (8 atoms): 2 s on 4 vCPUs (AMD EPYC).", "Together these used 8.1 vCPU-hours."]}}